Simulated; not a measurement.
{"formula": "LaCoGeSi", "space_group": "P2_1/m", "property": "relaxed structure and formation energy", "method": {"name": "r²SCAN", "program": "dft", "known_error": "On magnetic metals in our tests, it missed measured formation enthalpies by 0.08 eV per atom and volumes by 2% on average. Its competing phases and elements may have used one too. Put on one zero, their energies agreed within 0.13 meV per atom in nine of ten, but about one magnetic run in fifty ended in another state."}, "notes": ["A learned potential took the relaxation's first steps, and DFT finished it. No distortion of lower symmetry was looked for, except any that an order of spins or orbitals brings, so the crystal may be unstable against one.", "The hull is built from a list of measured and predicted phases of these elements, in the same method. Most of those were relaxed by a learned potential and then loosely by DFT, which in a few left the potential's cell as it was.", "In our tests the cohesive energies of 22 transition metals missed by 0.4 eV per atom on average, and a compound carries its elements' errors in proportion.", "The states at the Fermi level are averaged over about 0.1 eV.", "Our list of phases has no other structure of this formula, so none was compared.", "r²SCAN puts the magnetic metals Cr, Fe and Co too low in energy beside many of their compounds, so one that has been made can seem unstable, most of all where that element is among its competing phases. In our tests, the formation energies of CoSb, Co₂P, Zr₂Co, HfCo₂, FeGe, FeSi and Cr₃Si lay about 0.1 to 0.2 eV per atom above measured ones, but those of Pt's alloys with Cr or Fe (CrPt₃, FePt, FePt₃ and Fe₃Pt) lay about as far below.", "r²SCAN can give a metal moments that are too large, or that the real one lacks, and can choose the wrong order."], "structure": {"cell": {"a": 4.358, "b": 4.157, "c": 8.414, "beta": 103.87}, "sites": [["La", "2e", 0.117, 0.25, 0.2116], ["Co", "2e", 0.3718, 0.25, 0.6071], ["Ge", "2e", 0.4378, 0.25, 0.9009], ["Si", "2e", 0.8173, 0.25, 0.5021]], "relaxed_in": "r²SCAN", "before_relaxation": {"source": "a guess, made by putting other elements into another crystal's structure, and relaxing or resizing it with learned potentials", "space_group": "P2_1/m", "cell": {"a": 4.384, "b": 4.148, "c": 8.344, "beta": 103.55}, "sites": [["La", "2e", 0.1171, 0.25, 0.2094], ["Co", "2e", 0.373, 0.25, 0.6029], ["Ge", "2e", 0.4305, 0.25, 0.9011], ["Si", "2e", 0.8198, 0.25, 0.5029]]}}, "values": {"formation_energy_eV_per_atom": -0.711, "energy_above_hull_meV_per_atom": 5, "cohesive_energy_eV_per_atom": 5.01, "band_gap_eV": 0.0, "states_at_fermi_level_per_eV_per_atom": 0.44, "unenhanced_sommerfeld_coefficient_mJ_per_K2_per_mol_of_atoms": 1.04, "density_g_per_cm3": 6.7, "volume_Å3_per_atom": 18.5, "magnetic_order": "ferromagnetic", "kind_of_order_is_decided_in_this_method": true, "net_moment_μB_per_formula_unit": 0.77, "dimensions_of_bonding": 3, "is_polar": false, "nearest_neighbours_Å": {"Co–Si": 2.32, "Co–Ge": 2.42, "La–Si": 3.03}, "neighbours": {"La": "4 Si (1 at 3.03, 2 at 3.14 and 1 at 3.42 Å), 6 Ge at 3.14 to 3.45 Å, 5 Co (2 at 3.16, 1 at 3.25 and 2 at 3.57 Å) and 4 La (2 at 4.04 and 2 at 4.16 Å)", "Co": "4 Si (1 at 2.32, 2 at 2.34 and 1 at 2.37 Å), 1 Ge at 2.42 Å, 2 Co at 3.13 Å and 3 La (2 at 3.16 and 1 at 3.25 Å)", "Ge": "1 Co at 2.42 Å, 2 Ge at 2.64 Å and 6 La at 3.14 to 3.45 Å", "Si": "4 Co (1 at 2.32, 2 at 2.34 and 1 at 2.37 Å), 2 Si at 2.62 Å and 4 La (1 at 3.03, 2 at 3.14 and 1 at 3.42 Å)"}, "shortest_distances_of_other_pairs_Å": {"Ge–Si": 3.77}, "lowest_mixture_of_other_formulas": [{"formula": "LaCo2Si2", "space_group": "I4/mmm", "share_of_atoms": 0.5, "formation_energy_eV_per_atom": -0.653, "structure_is_from": "the Materials Project"}, {"formula": "La3Ge5", "space_group": "Fdd2", "share_of_atoms": 0.4, "formation_energy_eV_per_atom": -0.855, "structure_is_from": "the Materials Project"}, {"formula": "CoSi", "space_group": "P2_13", "share_of_atoms": 0.1, "formation_energy_eV_per_atom": -0.479, "structure_is_from": "the Materials Project"}], "energy_above_that_mixture_meV_per_atom": 5}, "notes_on_the_results": {"notes": ["The formation energy is relative to double hcp La, ferromagnetic fcc Co (lower in r²SCAN than its usual form), diamond Ge and diamond Si.", "The relaxed crystal is itself among the listed phases, one built by analogy with a form of LaRuGeSi."]}, "run_times": {"relaxation_and_ground_state": ["The learned potential PET-OMat, first guess at the structure, which DFT may not use (8 atoms): 12 s on 4 vCPUs (AMD EPYC).", "r²SCAN single point, 6 runs (8 atoms): from 12 s (72 k-points, spin-polarised) to 37 s (240 k-points, spin-polarised, light settings) on 4 vCPUs (AMD EPYC), summing to 2.4 min.", "r²SCAN single point, 17 runs (spin-polarised): from 8 s (16 atoms, 120 k-points, light settings) to 2.8 min (32 atoms, 168 k-points) on 16 vCPUs, summing to 7.6 min.", "r²SCAN relaxation, 3 runs (spin-polarised): from 27 s (8 atoms, 270 k-points, 7 steps) to 1.9 min (32 atoms, 80 k-points, 6 steps) on 16 vCPUs (AMD EPYC), summing to 3.2 min.", "r²SCAN single point with band energies (8 atoms, 672 k-points, bands at 421 k-points, spin-polarised): 38 s on 16 vCPUs (AMD EPYC).", "Together these used 3.2 vCPU-hours."]}}